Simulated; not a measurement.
{"formula": "CuScO2", "space_group": "P6_3/mmc", "property": "band gap under pressure", "method": {"name": "r²SCAN, from cells of slightly less and more volume with the shape and atoms relaxed, at 0 K", "program": "dft", "known_error": "In our tests of r²SCAN on nine mostly stiff crystals without moments, the gap's dE/d ln V was on average 1.0 eV from the measured one and its dE/dP 7 meV per GPa, though a soft crystal's error per GPa can be many times that."}, "notes": ["The remaining notes are on the crystal's structure and ground state.", "r²SCAN binds monovalent Cu in oxides too weakly against divalent Cu and the metal, by about 0.1 eV for each Cu atom in our test against measurement. So it makes Cu₂O unstable against CuO and Cu, though the real one is stable.", "r²SCAN puts Cu's and Ag's filled d levels too high, so such a compound's gap is typically 0.8 to 1.5 eV too narrow, and can close."], "caution": "Some of these results are doubtful; see the notes after them.", "structure": {"cell": {"a": 3.216, "c": 11.351}, "sites": [["Cu", "2c", "1/3", "2/3", 0.25], ["Sc", "2a", 0, 0, 0], ["O", "4f", "1/3", "2/3", 0.0895]], "relaxed_in": "r²SCAN", "starting_structure": "a measured one from the Crystallography Open Database"}, "values": {"gap_slope_with_pressure_meV_per_GPa": -1.5, "gap_slope_with_log_volume_eV": 0.21, "least_direct_gap_slope_with_log_volume_eV": 0.41, "hydrostatic_bulk_modulus_GPa": 143}, "ground_state": {"method": "r²SCAN", "program": "dft", "energy_above_hull_meV_per_atom": 12, "band_gap_eV": 2.57, "magnetic_order": "none"}, "notes_on_the_results": {"notes": ["With 2% less and more volume (steps of 0.02 in ln V), and the shape and atoms relaxed, the pressure changes by +2.97 and −2.75 GPa, which is a bulk modulus of 143 GPa. Each 1% of volume changes a by 0.44% and c by 0.13%.", "The r²SCAN gap changes by −6 meV when squeezed and by +2 meV when stretched, so dE/d ln V is 0.21 eV and dE/dP is −1.5 meV per GPa. The two sides differ, so that slope is rough.", "The least direct gap changes by −10 meV when squeezed and by +6 meV when stretched, so its dE/d ln V is 0.41 eV and its dE/dP is −2.8 meV per GPa.", "A slope of under 1 eV in the volume is within the method's error, so even its sign is unsure."]}, "run_times": {"this_property": ["r²SCAN relaxation in a fixed cell, 5 runs (8 atoms, 576 k-points): from 11 s (1 step) to 39 s (3 steps) on 4 vCPUs (AMD EPYC), summing to 2.0 min.", "r²SCAN single point with band energies, 3 runs (8 atoms, 98 k-points, bands at 45 k-points): 4 to 7 s each on 4 vCPUs (AMD EPYC), summing to 17 s.", "Together these used 9.1 vCPU-minutes."]}}